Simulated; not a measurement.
{"property": "core-level binding energies and their shifts (XPS)", "surface": "Si(100)-(2×1), with one F on each dimer atom", "species": "Si2H6 (disilane), after a reaction on the surface. It is split into H4Si (with no bond to the surface) and FH2Si (with F from the slab, bonded to the surface's Si). Within the adsorbate 1 Si–Si and 1 Si–H bonds opened and 1 Si–H bond formed. Within the slab 1 Si–F bond opened.", "structure_from": "r²SCAN+rVV10 in our DFT code relaxed it, after a search with a learned potential. That search was for the whole adsorbate and met this product on the way, so other products may lie lower, and the barrier to it wasn't calculated. In that functional it lies at -0.79 eV from the clean slab and the free adsorbate.", "series": ["Core levels of the products of the adsorption of Si2H6 on Si(100), changing how the surface is ended"], "slab": "The slab was cut from the bulk crystal, with 7 atomic layers and an H-capped back. The lowest 2 layers and their H are held. Here its cell has 58 Si, 22 H and 8 F in all, on 1.18 nm², which makes 0.85 of the added species per nm².", "definition": "A binding energy is the energy that takes one electron out of that atom's core shell, with the other electrons relaxed and the nuclei held, as in the main line of an X-ray photoelectron spectrum (XPS). It counts from the clean face's vacuum level, with the substrate's own lines held where they are on the clean face, as spectra are aligned in practice. A measured spectrum counts from the sample's Fermi level, and so lies several eV lower, so it's the distances between the lines here, the substrate's included, that compare with one. A shift is this line less the other, so that a positive one is a higher binding energy. Its initial-state part is the change in the depth of the shell's Kohn–Sham level without a hole, and its final-state part is the rest, which is negative where the hole is better screened. Satellites, multiplets and vibrations are left out.", "method": "Plane-wave PAW DFT in VASP 6.6.1, in r²SCAN, HSE06 and PBEsol, all on that one structure, with a cutoff of 450 eV, real-space projectors, Gaussian smearing of 0.05 eV, a shifted 2×2 mesh, and the Coulomb kernel cut off across the vacuum. The PAW files are Si_GW, H and F. Each energy is the difference of two self-consistent total energies, with and without the hole (ΔSCF). The hole is spherical and has no spin, and the rest of the core is frozen. The runs have no spin. The electron leaves the slab. Our own classical correction turns the thin slab, with a hole in every cell, into a thick solid with one hole. It treats the hole as a charge in a layered dielectric (after Komsa and Pasquarello, Phys. Rev. Lett. 110, 095505, 2013), whose permittivity is the slab's own answer to a field in r²SCAN. With a hole the bands' fillings are held, with few or no empty bands, so VASP's warnings of too few bands and of their order are expected. The energy is minimised until a step gains under 3 meV, or for at most 16 steps (twice, if those still gain over 30), in PBEsol from the ground state's orbitals, and then in each other functional from the last one's. That aims at the state which grows out of the ground state, though where the hole pulls an empty level down, electrons can drift into it. HSE06 took one point of that mesh, plus r²SCAN's change from there to the whole mesh. Charges are Bader's, from critic2, and count the hole's own. They're only a rough guide to a shift, since a hole makes its atom's basin swell, and the border between two atoms of one element moves easily. So a species' gain of Bader electrons overstates what the hole draws from the slab, most of all where its atom is bonded to the surface. A bond here is a distance within about 0.4 Å of the sum of two covalent radii. For H that is 0.3 Å, so a line's fragment may be named without an H that bridges to the surface.", "scale": "The calculation gives only differences, so each functional is made to match one measured line of each element, which no shift depends on: Si 2p3/2 at 107.1 eV in SiH4 gas (our estimate from the 107.3 eV that Ozaki et al., 2016 give for Si 2p, which we take for the doublet's centre); F 1s at 694.31 eV in HF gas (as given by Beach, 1985).", "known_errors": "Our lab check was on bare and ended faces of Si, Ge, diamond and SiC, small organic molecules on Si and Ge, and bare III–V faces. r²SCAN missed 31 measured shifts between two lines of one element in one sample by 0.12 eV on average, or 25% of their mean size (HSE06 by 0.12 eV and PBEsol by 0.14 eV), and by 0.6 at most, and had the right sign in 24 of the 25 of 0.2 eV or more. It missed 6 distances between lines of unlike elements by 0.17 eV on average, or 0.06% (HSE06 by 0.16 eV and PBEsol by 0.24 eV), and by 0.3 at most. In a change of those from one species or surface to another it missed by 0.23 eV, or 25% of the changes' mean size. That met our own marks. It had no case like this one, with such a species on this sort of substrate, so these values' errors may be larger. On the molecules by which we chose the PAW files, r²SCAN's shifts differed on average from those of all-electron PySCF, whose whole core relaxes, by 0.18 eV for Si (7%; 6 molecules; 0.11 eV in the final-state part alone) and 0.03 eV for F (3%; 8 molecules; 0.01 eV in the final-state part alone). In tests on a few insulators and semiconductors, a line moved by 0.03 eV on average and 0.16 at most with the holes twice as far apart, at the same coverage (21 holes, in PBEsol); by 0.03 eV on average and 0.10 at most with a thicker slab (9 holes, in PBEsol); by 0.01 eV on average and 0.08 at most with a finer k-mesh (15 holes, in PBEsol); by 0.03 eV on average and 0.13 at most with a cutoff of 600 eV and exact projectors (9 holes, in r²SCAN). No shift of a surface species from a free molecule was checked against measurements, and such a one also has the error of the face's vacuum level. The lines are for this coverage, and include the field of the species in the other cells. In three PBEsol tests outside metals, a quarter of the coverage moved a line by 0.14 to 0.37 eV, or 14 to 27% of the species' change to the vacuum level. A line also depends on its structure: bonds 0.02 Å shorter moved one molecule's Hf 4f by 0.22 eV.", "substrate": {"about": "Its own lines are of a hole on one atom near the clean slab's middle, which is only 6 Å under its outermost atoms, moved by their initial-state shifts to the mean of that element's atoms there.", "binding_energy_eV": {"Si 2p3/2": {"r²SCAN": 105.54, "HSE06": 105.72, "PBEsol": 105.63}}, "standard_deviation_of_those_atoms'_levels_in_r²SCAN_eV": {"Si": 0.11}, "electronic_permittivity_in_the_slab's_middle_in_r²SCAN": 11.3, "change_of_the_vacuum_level_from_the_clean_face's_in_r²SCAN_eV": -0.59}, "lines": [{"line": "Si 2p3/2", "atom": "Si1", "which_is": "Si in SiH2, bonded to 2 H, and to F and Si of the surface", "atoms_like_it_with_itself": 1, "bond_lengths_ang": {"H": [1.48, 1.48], "surface F": [1.61], "surface Si": [2.35]}, "height_over_the_clean_face's_outermost_heavy_atom_ang": 0.6, "binding_energy_eV": {"r²SCAN": 107.16, "HSE06": 107.26, "PBEsol": 107.05}, "shifts": [{"from": "the substrate's own line", "eV": {"r²SCAN": 1.61, "HSE06": 1.54, "PBEsol": 1.41}, "initial-state_part_in_r²SCAN_eV": 0.25, "final-state_part_in_r²SCAN_eV": 1.36}, {"from": "free Si2H6's Si bonded to 3 H and Si", "eV": {"r²SCAN": 0.57, "HSE06": 0.66, "PBEsol": 0.42}, "initial-state_part_in_r²SCAN_eV": 2.29, "final-state_part_in_r²SCAN_eV": -1.72}], "in_r²SCAN": {"bader_charge_without_and_with_the_hole_e": [2.26, 1.29], "species'_gain_of_bader_electrons_with_the_hole": 1.08, "correction_for_the_hole's_images_already_included_eV": 2.76}}, {"line": "Si 2p3/2", "atom": "Si2", "which_is": "Si in SiH4 (which has no bond to the surface), bonded to 4 H", "atoms_like_it_with_itself": 1, "bond_lengths_ang": {"H": [1.48, 1.48, 1.48, 1.49]}, "height_over_the_clean_face's_outermost_heavy_atom_ang": 2.2, "binding_energy_eV": {"r²SCAN": 106.53, "HSE06": 106.57, "PBEsol": 106.45}, "shifts": [{"from": "the substrate's own line", "eV": {"r²SCAN": 0.98, "HSE06": 0.85, "PBEsol": 0.82}, "initial-state_part_in_r²SCAN_eV": -1.17, "final-state_part_in_r²SCAN_eV": 2.15}, {"from": "free Si2H6's Si bonded to 3 H and Si", "eV": {"r²SCAN": -0.05, "HSE06": -0.03, "PBEsol": -0.17}, "initial-state_part_in_r²SCAN_eV": 0.87, "final-state_part_in_r²SCAN_eV": -0.92}], "in_r²SCAN": {"bader_charge_without_and_with_the_hole_e": [2.58, 1.73], "species'_gain_of_bader_electrons_with_the_hole": 0.3, "correction_for_the_hole's_images_already_included_eV": 3.23}}, {"line": "Si 2p3/2", "atom": "Si3", "which_is": "surface Si bonded to 3 Si, and to Si of the species", "atoms_like_it_with_itself": 1, "bond_lengths_ang": {"Si": [2.36, 2.36, 2.41], "species Si": [2.35]}, "height_over_the_clean_face's_outermost_heavy_atom_ang": -1.5, "binding_energy_eV": {"r²SCAN": 105.46, "HSE06": 105.64, "PBEsol": 105.56}, "shifts": [{"from": "the substrate's own line", "eV": {"r²SCAN": -0.08, "HSE06": -0.08, "PBEsol": -0.07}, "initial-state_part_in_r²SCAN_eV": -0.23, "final-state_part_in_r²SCAN_eV": 0.15}], "in_r²SCAN": {"bader_charge_without_and_with_the_hole_e": [-0.03, -1.48], "correction_for_the_hole's_images_already_included_eV": 2.46}}, {"line": "F 1s", "atom": "F4", "which_is": "surface F bonded to Si of the species", "atoms_like_it_with_itself": 1, "bond_lengths_ang": {"species Si": [1.61]}, "height_over_the_clean_face's_outermost_heavy_atom_ang": 0.1, "binding_energy_eV": {"r²SCAN": 691.91, "HSE06": 691.88, "PBEsol": 691.81}, "in_r²SCAN": {"bader_charge_without_and_with_the_hole_e": [-0.85, -0.04], "correction_for_the_hole's_images_already_included_eV": 2.76}}], "agreement_of_the_functionals": {"shifts_whose_sign_they_agree_on": 3, "shifts_whose_sign_they_disagree_on": 0, "other_shifts_within_0.1_eV_of_zero_in_one_or_more": 2, "their_mean_span": "0.15 eV, or 23% of the shifts' mean size"}, "clean_face's_top_atoms'_binding_energies_in_r²SCAN_eV": ["F bonded to Si, 0.0 Å deep: 691.65", "Si bonded to F and 3 Si, 1.5 Å deep: 106.64", "Si bonded to 4 Si, 2.7 Å deep: 105.44"], "structure": {"about": "In Å, with z along the outward normal. The atoms with lines are numbered, and the rest of the species and the slab's nearest atoms follow.", "cell_ang": [[10.872, 0.0, 0.0], [0.0, 10.872, 0.0], [0.0, 0.0, 24.0]], "atoms": ["Si1 0.00 0.00 0.00", "Si2 -0.08 3.57 1.63", "Si3 -0.56 1.04 -2.03", "F4 0.13 -1.55 -0.42", "H 1.15 4.36 1.85", "H -1.29 4.40 1.78", "H -0.12 2.43 2.58", "H -0.05 3.00 0.25", "H -1.08 0.12 1.01", "H 1.31 0.45 0.53", "Si 1.22 1.97 -3.25", "Si -1.49 -0.72 -3.29", "Si -2.27 2.74 -2.05", "F 2.61 3.36 -0.57", "F -2.73 3.14 -0.56", "F 2.87 -2.28 -0.52", "F 0.06 5.86 -0.53", "F -2.88 -2.00 -0.55", "Si 2.17 3.76 -2.06", "Si 0.45 5.48 -2.04", "Si -0.06 3.28 -4.73", "Si -2.80 0.55 -4.76"]}, "run_times": ["the ground state of a slab in VASP, in PBEsol and then r²SCAN, with its answer to a field (88 atoms): 611 s on 16 vCPUs (AMD EPYC).", "the ground state of a slab in VASP, in PBEsol and then r²SCAN and then HSE06 (88 atoms): 707 s on 16 vCPUs (AMD EPYC).", "a core hole of a slab in VASP, in PBEsol and then r²SCAN, 4 runs (88 atoms): 218 to 373 s each on 16 vCPUs (AMD EPYC, Intel Xeon).", "a core hole of a slab in VASP, in PBEsol and then r²SCAN and then HSE06, 4 runs (88 atoms): 274 to 516 s each on 16 vCPUs (AMD EPYC, Intel Xeon)."]}